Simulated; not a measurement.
{"formula": "CdFe2O4", "space_group": "Fd-3m", "property": "relaxed structure and ground state", "method": {"name": "PBEsol", "program": "dft", "in_general": "The crystal is relaxed with density functional theory in a plane-wave PAW code, using PBEsol, a GGA functional, with spin. DFT starts from a learned potential's guess (PET-MAD or PET-OMat) where that lies near the starting structure, and from the starting structure too where the guess goes far. A few collinear magnetic orders are tried wherever a moment survives, and the relaxation keeps the starting symmetry unless such an order lowers it. All this is at 0 K, for perfectly ordered crystals, without zero-point energy, spin–orbit coupling, a Hubbard U or long-range dispersion forces.", "caveats": ["The ground state's runs didn't search the filling of the open d or f shell, so a state of lower energy, perhaps with a gap, may have been missed."]}, "structure": {"origin_choice": 2, "cell": {"a": 8.351}, "sites": [["Cd", "8a", 0.125, 0.125, 0.125], ["Fe", "16d", 0.5, 0.5, 0.5], ["O", "32e", 0.271, 0.271, 0.271]], "relaxed_in": "PBEsol", "starting_structure": "a calculated one from the Materials Project", "before_relaxation": {"space_group": "Fd-3m", "origin_choice": 2, "cell": {"a": 8.736}, "sites": [["Cd", "8a", 0.125, 0.125, 0.125], ["Fe", "16d", 0.5, 0.5, 0.5], ["O", "32e", 0.2672, 0.2672, 0.2672]]}}, "values": {"volume_Å3_per_atom": 10.4, "density_g_per_cm3": 6.57, "formation_energy_eV_per_atom": -1.156, "band_gap_eV": 0.0, "magnetic_order": "ferromagnetic", "net_spin_moment_μB_per_formula_unit": 2.0, "largest_atomic_spin_moment_μB": 0.87}, "notes_on_the_results": {"notes": ["Relaxed CdFe₂O₄: space group Fd-3m, 14 atoms in the primitive cell, 10.40 Å³ per atom, 6.57 g/cm³", "Neighbours: Cd has 4 O at 2.11 Å [CdO₄ tetrahedron]. Fe has 6 O at 1.93 Å [FeO₆ octahedron, angles 79 to 101°]. O has 3 Fe at 1.93 Å and 1 Cd at 2.11 Å. The shortest Fe–Fe distance is 2.95 Å, Cd–Fe 3.46 Å and Cd–Cd 3.62 Å.", "Formation energy: −1.156 eV per atom, from hcp Cd (space group P6_3/mmc), hcp Fe (space group P6_3/mmc, antiferromagnetic in PBEsol, unlike the real metal; PBEsol puts this form 37 meV per atom lower than bcc Fe) and O₂ molecules.", "Magnetism: ferromagnetic, with a net moment of 2.00 μB per formula unit (μ₀M = 0.320 T). The moments within atomic spheres, whose radii are about 0.4 of each atom's shortest bond and so grow with it, are Fe 0.87 μB.", "This is the lowest state found from 19 collinear starts. On one structure close to the final one, rougher runs with fewer k-points give the states these energies in meV per Fe, by the share of Fe–Fe pairs that are opposed: parallel, 0; 1/3 at 2.95 Å and 2/3 at 5.11 Å, +19.5; 2/3 at 2.95 Å and 2/3 at 5.11 Å (1.1 μB on Fe), +24; 2/3 at 2.95 Å and 1/3 at 5.11 Å, +33. With each relaxed and with the full k-points, the best other state lies 9.8 meV per Fe higher.", "The Fe ions lie on a symmetry axis with their d level partly filled, and no run started from a Jahn–Teller distortion that alternates from ion to ion. So PBEsol could have missed a gap that needs such a distortion, or an order of the orbitals or charges.", "One state with high spins, which needn't be the lowest such, was run with the full k-points, and lies 4.6 meV per atom higher, with 11.54 Å³ per atom and moments of up to 3.50 μB within atomic spheres.", "Band gap (PBEsol): none, so it is a metal. The density of states at the Fermi level, averaged over about 0.1 eV, is 1.44 per eV per atom. Its spin polarisation is 100%, in favour of the minority spin. It is a half-metal: the majority spin has a gap of 0.75 eV, with the Fermi level 0.57 eV above the gap's lower edge."]}, "run_times": {"this_calculation": ["PBEsol single point, 33 runs: from 5 s (14 atoms, 4×4×4 k-mesh, spin-polarised) to 1.8 min (28 atoms, 294 k-points, spin-polarised) on 4 vCPUs, summing to 9.4 min.", "PBEsol relaxation, 4 runs: from 9 s (14 atoms, 6×6×6 k-mesh, 6 steps) to 5.9 min (28 atoms, 150 k-points, spin-polarised, 7 steps) on 4 vCPUs, summing to 6.6 min.", "PBEsol relaxation (28 atoms, 64 k-points, spin-polarised, 5 steps): 27 s on 16 vCPUs (Intel Xeon).", "PBEsol single point with band energies, 2 runs (14 atoms, 9×9×9 k-mesh, spin-polarised): 15 s (bands at 14 k-points) and 50 s (bands at 68 k-points) on 4 vCPUs (Intel Xeon).", "Together these used 76 vCPU-minutes."]}}